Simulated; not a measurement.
{"material": "amorphous Hf₅₃W₂₈Ge₁₂Ti₇ oxide", "nominal_atomic_percent": {"Ge": 3.66, "Hf": 16.16, "O": 69.51, "Ti": 2.13, "W": 8.54}, "how_its_cells_were_made": "The learned potential PET-MAD-S 1.6 cooled 6 melts of about 100 atoms (starting temperature 4300 to 4500 K) at 95 to 99 K/ps, with its pressure corrected to DFT's, to 45% of their starting temperature, and then to 300 K in a few ps. VASP, in r²SCAN+rVV10 without spin, then relaxed each glass's atoms and volume at 0 K. Springs kept the hot anions from pairing. So fast a quench leaves more disorder than a real glass has, and the composition may really crystallise or unmix.", "cell": "Number 4 of 6. One cell's values scatter about the glass's.", "atoms_in_the_cell": {"Ge": 4, "Hf": 16, "O": 71, "Ti": 2, "W": 9}, "structure": {"method": "A learned potential's quench, last relaxed in r²SCAN+rVV10 by our DFT code.", "cubic_cell_side_angstrom": 11.606, "positions_angstrom": {"Ge": [[10.81, 0.78, 1.84], [3.29, 2.89, 6.11], [1.03, 4.58, 7.38], [6.61, 10.84, 6.59]], "Hf": [[1.46, 9.31, 7.41], [9.32, 5.64, 7.03], [4.46, 2.45, 2.47], [6.87, 10.34, 11.43], [0.43, 11.3, 4.98], [8.83, 11.45, 4.62], [2.14, 8.58, 4.15], [3.37, 6.29, 6.56], [5.03, 9.21, 9.0], [3.73, 8.51, 0.99], [7.67, 2.19, 1.17], [0.78, 9.46, 0.95], [1.28, 2.92, 3.39], [9.97, 8.82, 6.18], [7.51, 7.11, 9.23], [5.79, 9.98, 3.34]], "O": [[11.44, 2.37, 2.16], [4.87, 4.56, 3.36], [2.35, 1.25, 2.48], [8.5, 9.86, 0.88], [8.29, 7.45, 2.21], [6.17, 5.85, 10.28], [3.24, 2.73, 4.35], [7.97, 9.64, 6.21], [2.07, 8.49, 11.21], [10.71, 6.79, 5.86], [2.22, 5.59, 8.2], [4.05, 4.4, 6.4], [4.65, 0.16, 3.18], [9.2, 1.9, 4.47], [8.13, 7.05, 5.79], [6.66, 8.77, 10.21], [1.35, 5.47, 5.84], [2.85, 10.47, 1.18], [4.97, 10.74, 10.53], [3.86, 9.25, 3.18], [3.28, 0.98, 9.49], [0.12, 11.36, 0.82], [5.56, 9.78, 5.56], [10.98, 9.43, 7.95], [0.46, 7.48, 3.77], [4.26, 8.05, 10.62], [1.14, 10.22, 3.05], [3.26, 10.08, 8.21], [0.88, 1.52, 4.73], [1.23, 7.91, 8.86], [2.59, 10.81, 4.72], [4.21, 1.53, 0.65], [2.5, 5.8, 10.78], [2.02, 8.08, 2.03], [1.34, 11.37, 7.11], [6.41, 8.12, 3.95], [8.63, 3.63, 2.49], [6.72, 0.8, 11.49], [3.92, 1.36, 6.71], [10.94, 4.67, 7.71], [4.13, 6.54, 1.58], [7.8, 3.53, 11.17], [5.93, 10.92, 8.14], [9.17, 1.02, 1.32], [10.22, 11.0, 5.94], [11.27, 3.77, 4.58], [3.21, 6.62, 4.25], [5.31, 6.73, 5.97], [10.56, 11.54, 3.4], [9.26, 7.7, 7.95], [1.73, 2.99, 7.04], [10.12, 5.58, 3.49], [11.24, 9.27, 10.76], [10.75, 8.59, 1.73], [6.42, 8.17, 7.77], [9.55, 9.12, 4.18], [5.45, 3.93, 0.83], [1.43, 5.07, 3.31], [9.12, 7.57, 10.38], [8.65, 4.41, 5.47], [8.83, 10.23, 9.71], [6.37, 2.04, 2.59], [2.61, 8.18, 6.15], [5.68, 9.56, 1.33], [7.96, 5.38, 8.36], [7.2, 0.53, 5.63], [2.89, 3.81, 1.98], [5.35, 2.84, 9.9], [3.93, 7.36, 8.36], [7.73, 10.48, 3.19], [0.45, 9.23, 5.59]], "Ti": [[4.76, 1.0, 10.69], [2.97, 0.32, 7.87]], "W": [[9.09, 8.93, 2.35], [10.01, 8.95, 9.55], [2.65, 7.21, 9.84], [6.58, 7.94, 5.74], [2.89, 11.2, 2.89], [3.46, 5.43, 2.81], [6.15, 4.13, 10.84], [0.02, 5.92, 4.39], [9.45, 3.62, 4.07]]}}, "density": {"method": "The volume that VASP's r²SCAN+rVV10 gave after the learned potential's quench.", "known_error": "It was 4% from the measured density (root mean square) in 45 oxide glasses and dense films.", "caution": "Some of these results are doubtful; see the notes after them.", "g_per_cm3": 6.41, "notes_on_the_results": {"caution": ["In this cell, 7.1% of the volume lies over 2.2 Å from any atom, where another cell of this glass has 0%. Such holes can put the density, the conductivity and the dielectric constants far under a dense film's."]}}, "thermal_conductivity": {"method": "Calculated by the harmonic theory of Allen and Feldman, in r²SCAN+rVV10 without spin, by our plane-wave PAW DFT code. That relaxed the cell's atoms again at its volume, to 0.003 eV/Å, and found its force constants by perturbation theory, at 500 eV and Γ. They were interpolated to 4×4×4 wavevectors, with the long-ranged forces of the Born charges. A mode's diffusivity sums its couplings to the others by the heat flux, and we gave that sum's delta function a Gaussian's standard deviation of 1.1 meV, which is four spacings of the lower half of the modes. The modes have Bose–Einstein statistics, and the structure is frozen at every temperature. Anharmonicity, the long free paths of sound waves, any electrons' heat and a film's interfaces are left out.", "known_error": "It usually reads low, and it failed its check on films. For about 55 bulk oxide glasses at room temperature, it gave a median 0.8 of the measured value, and 0.65 to 1.1 for eight in ten. About a quarter of those were measured as diffusivities, which we multiplied by our own heat capacities. For 19 oxide and nitride films the median was 0.8 too, but that range was 0.5 to 1.6, and it predicted the changes between one laboratory's films no better than assuming none. In–Zn and In–Ga–Zn oxides read 0.45 to 0.75, and no oxide of Hf or Zr could be checked. Other temperatures are nearly unchecked, and the cold values can be much lower still, as Si₃N₄'s was at 100 K.", "at_300_k_w_per_m_k": 0.505, "along_x_y_and_z_at_300_k_w_per_m_k": [0.521, 0.493, 0.501], "by_temperature_w_per_m_k": {"100 K": 0.259, "150 K": 0.348, "200 K": 0.415, "250 K": 0.466, "300 K": 0.505, "400 K": 0.556, "500 K": 0.585, "600 K": 0.604}}, "dielectric_response": {"method": "Perturbation theory in r²SCAN+rVV10 by our DFT code, on a shifted 2×2×2 mesh, with the ions' part from the harmonic modes at Γ. One soft mode can dominate that part in a cell.", "known_error": "These weren't themselves checked against measurements. In 356 oxide cells both constants were a median 2% above those of a method in VASP, whose static constant erred by about 25% against measured oxides. That one was 1.6 to 1.8 times too high for five of nine films with much La or Zr, and only 0.4 to 0.6 of the four highest measured constants, those of Nb₂O₅, SrTa₂O₆, LaLuO₃ and a bismuth borate.", "electronic_dielectric_constant": 3.58, "static_dielectric_constant": 13.4, "mean_born_charges_e": {"Ge": 3.39, "Hf": 5.05, "O": -2.11, "Ti": 4.65, "W": 5.11}}, "run_times": ["r²SCAN+rVV10 relaxation, perturbation theory with a field and Allen–Feldman sums in our DFT code (102 atoms): 2,410 s on 16 vCPUs (AMD EPYC)."]}